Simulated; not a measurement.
{"formula": "NaInZrBr6", "space_group": "P-31c", "property": "electric field gradients and quadrupole couplings", "method": {"name": "r²SCAN+rVV10", "program": "dft", "known_error": "In our tests on 74 crystals, 83 quadrupole couplings of various elements lay typically 10% from the measured ones, and within 25% four times in five, though small ones can be far off."}, "notes": ["The gradients are for atoms at rest. Vzz is the tensor's principal value of largest size. A coupling is the size of eQVzz/h, for the isotope's tabulated quadrupole moment Q (Stone, IAEA, INDC(NDS)-0833, 2021).", "Spin–orbit coupling is left out, which can move the gradients at and beside In. In our tests it moved some heavy elements' by next to nothing, and Bi's in Bi₂Se₃ by over half.", "The remaining notes are on the crystal's structure and ground state.", "The gap of a halide in r²SCAN+rVV10 is typically 25 to 35% too narrow, by our tests."], "values": {"sites": {"Na": {"Vzz_1e21_V_per_m2": 0.133, "asymmetry": 0.0, "isotope": "23Na", "quadrupole_coupling_size_MHz": 0.333, "highest_NQR_line_MHz": 0.167}, "In": {"Vzz_1e21_V_per_m2": 0.41, "asymmetry": 0.0, "isotope": "115In", "quadrupole_coupling_size_MHz": 7.59, "highest_NQR_line_MHz": 1.26}, "Zr": {"Vzz_1e21_V_per_m2": -0.34, "asymmetry": 0.0, "isotope": "91Zr", "quadrupole_coupling_size_MHz": 1.43, "highest_NQR_line_MHz": 0.43}, "Br": {"Vzz_1e21_V_per_m2": 14.6, "asymmetry": 0.38, "Vzz_axis": "towards a neighbouring Zr", "isotope": "79Br", "quadrupole_coupling_size_MHz": 109, "highest_NQR_line_MHz": 56.0}}}, "structure": {"cell": {"a": 7.265, "c": 13.112}, "sites": [["Na", "2c", "1/3", "2/3", 0.25], ["In", "2b", 0, 0, 0], ["Zr", "2d", "2/3", "1/3", 0.25], ["Br", "12i", 0.0283, 0.3839, 0.6322]], "relaxed_in": "r²SCAN+rVV10", "starting_structure": "a calculated one from the Alexandria database"}, "ground_state": {"method": "r²SCAN+rVV10", "program": "dft", "energy_above_hull_meV_per_atom": 33, "magnetic_order": "none"}, "notes_on_the_results": {"notes": ["By Löwdin's projections, Br's p orbital along the axis of Vzz holds 1.70 electrons, and the two across it 1.86 each on average. These counts move charge from anions to cations, so they compare only between sites with like neighbours, and to about 0.03 electron. In our tests an imbalance of under 0.2 electron followed the gradient poorly."]}, "run_times": {"this_property": ["r²SCAN+rVV10 single point with electric field gradients (18 atoms, 75 k-points): 5 s on 16 vCPUs (AMD EPYC).", "r²SCAN+rVV10 single point (18 atoms, 75 k-points): 5 s on 16 vCPUs (AMD EPYC).", "Together these used 2.7 vCPU-minutes."]}}